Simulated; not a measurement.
{"material": "A free film of wurtzite (P6₃mc) AlN with (0001) faces, 4 layers of cations thick, at its crystal's own lattice, bare", "series": ["A free film of wurtzite (P6₃mc) AlN with (0001) faces, at its crystal's own lattice, bare. What changes is the thickness.", "A free film of a compound in the phase wurtzite (P6₃mc) with (0001) faces, 4 layers of cations thick, at its crystal's own lattice, bare. What changes is the compound."], "method": "Plane-wave PAW DFT in VASP 6.6.1, with static nuclei and a 600 eV cutoff, on a neutral periodic film of Al4N4 with 14 Å of vacuum and a dipole correction. It was cut from the crystal's r²SCAN+rVV10 structure (indexed on a cell of 3.102, 3.102 and 4.970 Å at 90.0°, 90.0° and 120.0°), with a face of 3.102 × 3.102 Å at 60.0°. Energies are on a 5×5 k-mesh. Levels are on a 4×4 one with Γ, which can miss a band's edge, and so are HSE06's energies, as differences from r²SCAN+rVV10's. One-shot HSE06 is HSE06's energy and levels on r²SCAN+rVV10's orbitals, without self-consistency. There is no vibrational energy, substrate or electrode. The learned potential PET-MAD, with an electrostatic term of ours, relaxed 164 arrangements of a face on 1 cut between the layers of cations, with the inside held, and then 16 whole films. It also relaxed 1 start made from the forms that like films take at another thickness or strain, in a smaller cell or in a like compound. With steps from PET-MAD, r²SCAN+rVV10 relaxed 4 structures, and this is the lowest. The others ended +0.00, +0.00 and +0.00 eV from it. One that only DFT keeps may have little or no barrier against leaving its phase. No larger cell was searched, and no other phase unless this film or a like one fell into it. Every atom was free, with no symmetry. The other functionals' values are single points on that structure and on its crystal's. By our own marks, a film keeps its phase if at most a twentieth of its middle layers' bonds break, as few are new, and as vectors they lie within 0.28 Å of the crystal's on average. A bond that moves by over 1.2 Å counts as broken.", "known_errors": ["r²SCAN+rVV10's bare surface energies, as means over Wulff shapes, against 17 measured on oxides, nearly all by calorimetry on powders: 28% off on average (our mark is 25%), and 7 are too large in size; the changes between them are 79% off (mark 50%), and 37 of 49 go the right way. This missed our marks. The measurements disagree too: monoclinic ZrO2 has 3.45 J/m² by its heat of solution (Radha et al., 2009), and 1.93 by that of adsorbing water (Drazin and Castro, 2015).", "r²SCAN+rVV10's shifts of the outer atoms, against 18 from diffraction on TiO2, Al2O3, MgO and ZnO: 64% off on average (our mark is 40%), and 12 are too large in size; 16 of 18 have the right sign. This missed our marks.", "The crystals' ionisation energies in HSE06, one-shot or self-consistent, against 9 from photoemission on oxides and GaN: 7% off on average (our mark is 10%), and 3 are too large in size; the changes between them are 71% off (mark 50%), and 24 of 27 go the right way. This missed our marks.", "A search with twice the effort, from another seed, found a lower form, by over 0.02 J/m², in 0 of 40 bare films that keep their phase. The largest gain was 0.00 J/m², or 0% of their mean surface energy.", "The records give the forms so found, but a film with no such start may have missed as much.", "In PBEsol, Quantum ESPRESSO's energies for each area differ from VASP's by 1.1% on average, in 82 of our bare films.", "On average over the 39 of our bare AlN films that had both, one-shot HSE06 differs from self-consistent HSE06 by 0.2% in the energy for each area, +0.12 eV (+1.9%) in the ionisation energy and +0.01 eV (+0.3%) in the gap."], "doubts": ["Some of these results are doubtful; see the notes after them."], "thickness_at_the_crystal's_density_nm": 0.99, "r²SCAN+rVV10_phase": "Of the 12 bonds that its middle has as cut, it has broken 0, and it has made 2 new. As vectors they lie 0.53 Å from the crystal's. The coordination there is 3.4. So it has left its phase, as it was cut. Of the compound's crystals that we calculated, each turned and strained to fit, the nearest to its middle is layered hexagonal (P6₃/mmc), with the atoms a root-mean-square 0.03 Å off, and the next is wurtzite (P6₃mc), at 0.30 Å.", "energies": {"about": "The film's energy over that of its crystal, for the area of its two faces, so it's their mean.", "excess_energy_J_per_m2": {"r²SCAN+rVV10": 2.473, "r²SCAN": 2.302, "PBEsol": 2.252, "LDA": 2.228, "one-shot HSE06": 2.199, "HSE06": 2.195, "spread_as_percent_of_the_main_value": 11}, "the_compound's_usual_phase": "wurtzite (P6₃mc)", "the_film's_energy_over_that_phase's_crystal_meV_per_cation": {"r²SCAN+rVV10": 643.0, "r²SCAN": 598.4, "PBEsol": 585.5, "LDA": 579.3, "one-shot HSE06": 571.7, "HSE06": 570.7}}, "r²SCAN+rVV10_stress": {"about": "The film's stress beyond its crystal's, as the mean of its two faces. It's positive where a face would shrink, and x is along the cell's first axis.", "excess_stress_N_per_m": {"xx": -12.32, "yy": -12.32, "xy": 0.0}}, "r²SCAN+rVV10_polarisation": {"the_crystal's_bound_charge_by_formal_charges": "0.71 e on each face of the cell (136 μC/cm²), positive on the top"}, "levels_eV": {"the_top's_vacuum_over_the_bottom's": {"r²SCAN+rVV10": -0.02, "r²SCAN": -0.02, "PBEsol": -0.02, "LDA": -0.02, "HSE06": -0.02}, "about_the_edges": "Against the vacuum beside each face. The film's own edges are its last filled and first empty levels, wherever in the film they lie.", "the_film's_own_edges": {"r²SCAN+rVV10": {"top": {"ionisation_energy": 5.77, "electron_affinity": 1.25}, "bottom": {"ionisation_energy": 5.79, "electron_affinity": 1.26}, "gap": 4.53}, "one-shot HSE06": {"top": {"ionisation_energy": 6.28, "electron_affinity": 1.17}, "bottom": {"ionisation_energy": 6.3, "electron_affinity": 1.19}, "gap": 5.11}, "HSE06": {"top": {"ionisation_energy": 6.19, "electron_affinity": 1.1}, "bottom": {"ionisation_energy": 6.2, "electron_affinity": 1.12}, "gap": 5.08}}}, "r²SCAN+rVV10_structure": {"about": "Coordinations are Hoppe's effective ones, with their weighted bond lengths. An anion's charge is Bader's, with its hydrogens'. A face's anions are those down to 1.2 Å under its outer layer of cations.", "space_group_within_0.05_A": "P-3m1", "its_cut_leaves_two_like_faces": false, "the_crystal": {"coordination": 4.0, "bond_A": 1.888, "bader_charge_e": 2.42, "anions": ["2 N on 4 cations at 1.89 Å, -2.42 e"]}, "layers_of_cations_from_the_top": {"coordination": [3.4, 3.4, 3.4, 3.4], "bond_A": [1.811, 1.815, 1.815, 1.811], "bader_charge_e": [2.41, 2.44, 2.44, 2.41]}, "spacings_between_them_A": [2.113, 2.211, 2.113], "their_changes_from_the_crystal's_percent": [-15.0, -11.0, -15.0], "each_face's_anions_and_any_foreign_ones_inside": {"top": ["1 N on 3 cations at 1.79 Å, -2.40 e"], "bottom": ["1 N on 3 cations at 1.79 Å, -2.40 e"]}, "cell_A": [[3.102, 0.0, 0.0], [1.551, 2.686, 0.0], [0.0, 0.0, 20.6]], "fractional_positions": {"N": "0.6647 0.6808 0.6609; 0.3313 0.3474 0.5528; 0.6647 0.6808 0.4472; 0.3313 0.3474 0.3391", "Al": "0.3314 0.3474 0.6562; 0.6646 0.6807 0.5537; 0.3314 0.3474 0.4464; 0.6647 0.6807 0.3438"}}, "notes_on_the_results": {"doubts": ["This film has left the phase that it was cut from, so its values are those of what it became, and its energy for each area isn't that phase's surface energy. "]}, "run_times": ["a crystal's r²SCAN+rVV10 relaxation in VASP, with steps from PET-MAD, 4 runs (2 to 4 atoms): 84 to 162 s each on 8 vCPUs (AMD EPYC).", "a search of the faces with the learned potential PET-MAD, 2 runs (8 atoms): 173 to 656 s each on 16 vCPUs (AMD EPYC, Intel Xeon).", "a film's r²SCAN+rVV10 relaxation in VASP, with steps from PET-MAD, 4 runs (8 atoms): 183 to 2,007 s each on 8 vCPUs (AMD EPYC, Intel Xeon).", "relaxations with the learned potential PET-MAD (8 atoms): 22 s on 8 vCPUs (AMD EPYC).", "a film's single points in VASP, in r²SCAN+rVV10, r²SCAN, PBEsol and the LDA, with Bader's charges by critic2 (8 atoms): 169 s on 8 vCPUs (AMD EPYC).", "a film's one-shot HSE06 single point in VASP, after one in r²SCAN+rVV10 (8 atoms): 66 s on 8 vCPUs (AMD EPYC).", "a film's HSE06 single point in VASP, after one in r²SCAN+rVV10 (8 atoms): 140 s on 8 vCPUs (AMD EPYC).", "a crystal's single points in VASP, in r²SCAN+rVV10, r²SCAN, PBEsol and the LDA, with Bader's charges by critic2, 2 runs (4 atoms): 78 to 229 s each on 8 vCPUs (AMD EPYC).", "a crystal's one-shot HSE06 single point in VASP, after one in r²SCAN+rVV10, 2 runs (4 atoms): 40 to 73 s each on 8 vCPUs (AMD EPYC).", "a crystal's HSE06 single point in VASP, after one in r²SCAN+rVV10, 2 runs (4 atoms): 76 to 232 s each on 16 vCPUs (AMD EPYC, Intel Xeon).", "a crystal's r²SCAN+rVV10 relaxation in VASP, with steps from PET-MAD (8 atoms): 309 s on 16 vCPUs (AMD EPYC)."]}